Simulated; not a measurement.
{"material": "ZrSe₃ on PtTe₂", "family": "stacked monolayers of unlike semiconductors", "design": {"first": "PtTe2", "second": "ZrSe3"}, "what": "The band offsets of one monolayer on another. The barrier for an electron is the second sheet's conduction edge less the first's, and for a hole the first's valence edge less the second's. Where a sheet's two faces are of different elements, the one named last faces the other sheet. A polar sheet's free structure may be given either way up. No sheet's stability was tested. Structures are Cartesian, in Å.", "method": "Each free sheet is relaxed in r²SCAN+rVV10 within its structure type, after a rough relaxation in PBEsol. Its band edges against the vacuum are HSE06's, with r²SCAN's shift by spin–orbit coupling. A slightly strained common cell, relaxed in r²SCAN+rVV10, adds the dipole that joining makes. It stands for a twisted or incommensurate stack, on which the spacing and binding depend. The sheets' mixing of states and screening of each other are left out, as are excitons, and an alloy is one ordered cell. All is in VASP, without spin polarisation.", "check_against_measurements": {"summary": "No barrier for electrons was scored against a measurement in this family. Five between dichalcogenides of Mo, W or Pt were missed by 0.07 eV on average (Baranowski 2017, Li 2021, Catanzaro 2023, Zhao 2024, Zhang 2025). The one that was found for another sheet, from MoS₂ into BN, is converted from two measurements for holes that disagree (Xing 2020, Huberich 2026), and the calculation is 1.3 eV under their mean. The barrier for holes failed its check, mostly through doubtful measurements that it missed by up to 2.8 eV, as from WSe₂ into SnS₂ (Zribi 2019). It was 0.4 to 0.5 eV too small into BN from three dichalcogenides (Ulstrup 2019, Sushko 2020, Magorrian 2022), and 0.4 too large from MoSe₂ into PbI₂ (Xiao 2020). From WS₂ into GaS it is 0.97 eV, against 0.58 for stoichiometric GaS and 0.92 for a sulphur-poor film (Lu 2021). The least change below is a guess from those misses. No binding energy was checked.", "properties": {"barrier for electrons": {"bar": "unchecked", "least_change_taken_as_resolved": "0.6 eV"}}, "failed": {"barrier for holes": "an error in a change of 1.12 eV, against a bar of 0.35 and 1.07 for predicting no change, mostly through three doubtful measurements among nine"}}, "caution": "Some of these results are doubtful; see the notes after them.", "first": {"name": "PtTe2", "formula": "PtTe2", "structure_type": "octahedra, like CdI₂", "edges_against_the_facing_vacuum_eV": {"r2SCAN": {"valence": -4.886, "conduction": -4.085}, "HSE06": {"valence": -4.987, "conduction": -3.945}, "HSE06_with_spin_orbit_shift": {"valence": -4.587, "conduction": -3.94}}, "edges_in_this_cell's_zone": ["Γ", "0.79 Å⁻¹ from Γ"], "gap_eV": 0.646, "least_direct_gap_eV": 1.376, "vacuum_rise_from_far_to_facing_side_eV": 0.0, "before_relaxing": {"symbols": ["Te", "Pt", "Te"], "cell": [[3.9182, 0.0, 0.0], [-1.9591, 3.393261, 0.0], [0.0, 0.0, 17.092035]], "positions": [[0.0, 2.262174, 7.0], [0.0, 0.0, 8.546017], [1.9591, 1.131087, 10.092035]]}, "relaxed": {"symbols": ["Te", "Pt", "Te"], "cell": [[3.96068, 0.0, 0.0], [-1.98034, 3.43005, 0.0], [0.0, 0.0, 16.809308]], "positions": [[-0.0, 2.2867, 7.0], [-0.0, 0.0, 8.404654], [1.98034, 1.14335, 9.809308]]}}, "second": {"name": "ZrSe3", "formula": "ZrSe3", "structure_type": "chains of trigonal prisms, like ZrSe₃", "edges_against_the_facing_vacuum_eV": {"r2SCAN": {"valence": -5.631, "conduction": -4.781}, "HSE06": {"valence": -5.872, "conduction": -4.564}, "HSE06_with_spin_orbit_shift": {"valence": -5.779, "conduction": -4.558}}, "edges_in_this_cell's_zone": ["Γ", "0.58 Å⁻¹ from Γ"], "gap_eV": 1.222, "least_direct_gap_eV": 1.316, "vacuum_rise_from_far_to_facing_side_eV": 0.0, "before_relaxing": {"symbols": ["Zr", "Se", "Se", "Se", "Zr", "Se", "Se", "Se"], "cell": [[3.77, 0.0, 0.0], [0.0, 5.41, 0.0], [0.0, 0.0, 20.20238]], "positions": [[2.8275, 0.740069, 8.630233], [0.9425, 1.890623, 7.0], [2.8275, 3.430398, 9.604625], [0.9425, 4.950692, 7.056215], [0.9425, 3.436459, 11.572147], [0.9425, 0.74613, 10.597755], [2.8275, 2.285904, 13.20238], [2.8275, 4.635835, 13.146165]]}, "relaxed": {"symbols": ["Zr", "Se", "Se", "Se", "Zr", "Se", "Se", "Se"], "cell": [[3.763781, 0.0, 0.0], [0.0, 5.453173, 0.0], [0.0, 0.0, 20.240007]], "positions": [[2.822836, 0.739144, 8.64573], [0.940945, 1.901928, 7.0], [2.822836, 3.465939, 9.609542], [0.940945, 5.005818, 7.026639], [0.940945, 3.470714, 11.594277], [0.940945, 0.743919, 10.630465], [2.822836, 2.307929, 13.240007], [2.822836, 4.657212, 13.213368]]}}, "alignment": "type II, with electrons in ZrSe₃ and holes in PtTe₂, 0.14 eV apart", "barriers_from_first_into_second_eV": {"electron": -0.505, "hole": 1.08}, "stack": {"principal_strains": [[0.0283, -0.0228], [0.0245, -0.0261]], "spacing_A": 3.607, "rigid_binding_meV_per_A2": 16.44, "rise_of_second_sheet_by_the_dipole_eV": 0.113, "before_relaxing": {"symbols": ["Te", "Pt", "Te", "Te", "Pt", "Te", "Te", "Pt", "Te", "Te", "Pt", "Te", "Te", "Pt", "Te", "Te", "Pt", "Te", "Te", "Pt", "Te", "Te", "Pt", "Te", "Te", "Pt", "Te", "Te", "Pt", "Te", "Te", "Pt", "Te", "Te", "Pt", "Te", "Zr", "Se", "Se", "Se", "Zr", "Se", "Se", "Se", "Zr", "Se", "Se", "Se", "Zr", "Se", "Se", "Se", "Zr", "Se", "Se", "Se", "Zr", "Se", "Se", "Se", "Zr", "Se", "Se", "Se", "Zr", "Se", "Se", "Se", "Zr", "Se", "Se", "Se", "Zr", "Se", "Se", "Se", "Zr", "Se", "Se", "Se", "Zr", "Se", "Se", "Se", "Zr", "Se", "Se", "Se", "Zr", "Se", "Se", "Se", "Zr", "Se", "Se", "Se", "Zr", "Se", "Se", "Se"], "cell": [[11.711048, 0.0, 0.0], [-4.428517, 13.98864, 0.0], [0.0, 0.0, 26.478315]], "positions": [[5.549371, 8.16004, 7.0], [5.461899, 10.49148, 8.404654], [3.553793, 9.32576, 9.809308], [7.632421, 4.66288, 7.0], [7.544949, 6.99432, 8.404654], [5.636843, 5.8286, 9.809308], [9.715471, 1.16572, 7.0], [9.627998, 3.49716, 8.404654], [7.719893, 2.33144, 9.809308], [1.645688, 8.16004, 7.0], [1.558216, 10.49148, 8.404654], [-0.349889, 9.32576, 9.809308], [3.728738, 4.66288, 7.0], [3.641266, 6.99432, 8.404654], [1.733161, 5.8286, 9.809308], [5.811788, 1.16572, 7.0], [5.724316, 3.49716, 8.404654], [3.81621, 2.33144, 9.809308], [3.466321, 11.6572, 7.0], [7.807366, 0.0, 8.404654], [1.470744, 12.82292, 9.809308], [-2.257995, 8.16004, 7.0], [-2.345467, 10.49148, 8.404654], [7.457476, 9.32576, 9.809308], [-0.174945, 4.66288, 7.0], [-0.262417, 6.99432, 8.404654], [9.540526, 5.8286, 9.809308], [1.908105, 1.16572, 7.0], [1.820633, 3.49716, 8.404654], [-0.087472, 2.33144, 9.809308], [-0.437362, 11.6572, 7.0], [3.903683, 0.0, 8.404654], [-2.432939, 12.82292, 9.809308], [7.370004, 11.6572, 7.0], [0.0, 0.0, 8.404654], [5.374426, 12.82292, 9.809308], [-1.462393, 8.275619, 17.832585], [-0.885417, 10.397051, 19.478315], [1.18879, 9.149976, 16.868773], [2.132404, 11.392324, 19.451676], [0.639868, 10.900088, 14.884038], [-2.011315, 10.025731, 15.84785], [0.062891, 8.778656, 13.238308], [2.347029, 9.531962, 13.264947], [3.839567, 10.024199, 17.832585], [4.416543, 12.145631, 19.478315], [6.490749, 10.898556, 16.868773], [7.434364, 13.140904, 19.451676], [5.941827, 12.648668, 14.884038], [3.290645, 11.774311, 15.84785], [5.36485, 10.527236, 13.238308], [7.648989, 11.280542, 13.264947], [-0.355263, 4.778459, 17.832585], [0.221712, 6.899891, 19.478315], [2.295919, 5.652816, 16.868773], [3.239533, 7.895164, 19.451676], [1.746997, 7.402928, 14.884038], [-0.904186, 6.528571, 15.84785], [1.17002, 5.281496, 13.238308], [3.454159, 6.034802, 13.264947], [4.946696, 6.527039, 17.832585], [5.523672, 8.648471, 19.478315], [7.597879, 7.401396, 16.868773], [8.541493, 9.643744, 19.451676], [7.048956, 9.151508, 14.884038], [4.397774, 8.277151, 15.84785], [6.47198, 7.030076, 13.238308], [8.756118, 7.783382, 13.264947], [0.751866, 1.281299, 17.832585], [1.328842, 3.402731, 19.478315], [3.403048, 2.155656, 16.868773], [4.346662, 4.398004, 19.451676], [2.854126, 3.905768, 14.884038], [0.202944, 3.031411, 15.84785], [2.277149, 1.784336, 13.238308], [4.561288, 2.537642, 13.264947], [6.053825, 3.029879, 17.832585], [6.630801, 5.151311, 19.478315], [8.705008, 3.904236, 16.868773], [9.648622, 6.146584, 19.451676], [8.156086, 5.654348, 14.884038], [5.504903, 4.779991, 15.84785], [7.579109, 3.532916, 13.238308], [9.863247, 4.286222, 13.264947], [-2.569522, 11.772779, 17.832585], [-1.992546, 13.894211, 19.478315], [0.081661, 12.647136, 16.868773], [5.453792, 0.900844, 19.451676], [3.961255, 0.408607, 14.884038], [-3.118444, 13.522891, 15.84785], [-1.044238, 12.275816, 13.238308], [1.2399, 13.029122, 13.264947], [2.732438, 13.521359, 17.832585], [7.73793, 1.65415, 19.478315], [9.812137, 0.407076, 16.868773], [10.755751, 2.649424, 19.451676], [9.263215, 2.157187, 14.884038], [6.612032, 1.282831, 15.84785], [4.257721, 14.024396, 13.238308], [10.970377, 0.789062, 13.264947]]}, "relaxed": {"symbols": ["Te", "Pt", "Te", "Te", "Pt", "Te", "Te", "Pt", "Te", "Te", "Pt", "Te", "Te", "Pt", "Te", "Te", "Pt", "Te", "Te", "Pt", "Te", "Te", "Pt", "Te", "Te", "Pt", "Te", "Te", "Pt", "Te", "Te", "Pt", "Te", "Te", "Pt", "Te", "Zr", "Se", "Se", "Se", "Zr", "Se", "Se", "Se", "Zr", "Se", "Se", "Se", "Zr", "Se", "Se", "Se", "Zr", "Se", "Se", "Se", "Zr", "Se", "Se", "Se", "Zr", "Se", "Se", "Se", "Zr", "Se", "Se", "Se", "Zr", "Se", "Se", "Se", "Zr", "Se", "Se", "Se", "Zr", "Se", "Se", "Se", "Zr", "Se", "Se", "Se", "Zr", "Se", "Se", "Se", "Zr", "Se", "Se", "Se", "Zr", "Se", "Se", "Se", "Zr", "Se", "Se", "Se"], "cell": [[11.711048, 0.0, 0.0], [-4.428517, 13.98864, 0.0], [0.0, 0.0, 26.651404]], "positions": [[5.585346, 8.186115, 7.002587], [5.467752, 10.491161, 8.402992], [3.536519, 9.29433, 9.798982], [7.661654, 4.689749, 7.01021], [7.54457, 6.993313, 8.415116], [5.607759, 5.793735, 9.809497], [9.742266, 1.198009, 7.007482], [9.626899, 3.500529, 8.415512], [7.694911, 2.294533, 9.811775], [1.672198, 8.180549, 7.000923], [1.562363, 10.487759, 8.398202], [-0.37785, 9.307483, 9.799928], [3.761708, 4.68364, 7.0], [3.648021, 6.992017, 8.394206], [1.711736, 5.809225, 9.790674], [5.842461, 1.18464, 7.004559], [5.726422, 3.492052, 8.405788], [3.786612, 2.304498, 9.790433], [3.499965, 11.680105, 7.001284], [7.812415, -0.002306, 8.404526], [1.448035, 12.789842, 9.792227], [-2.238759, 8.187782, 7.011958], [-2.351304, 10.493338, 8.411174], [7.425672, 9.299564, 9.818336], [-0.156566, 4.691383, 7.008271], [-0.264857, 6.997074, 8.406893], [9.511686, 5.80707, 9.81822], [1.930763, 1.189706, 7.006151], [1.818828, 3.499714, 8.397213], [-0.111983, 2.316287, 9.816191], [-0.415297, 11.676364, 7.006215], [3.900814, -0.0045, 8.402441], [-2.467804, 12.804801, 9.811269], [7.396324, 11.690511, 7.006632], [-0.002364, 0.006198, 8.40976], [5.351347, 12.79281, 9.812961], [-1.464087, 8.274198, 17.988115], [-0.902565, 10.377783, 19.651059], [1.191175, 9.150013, 17.079717], [2.154708, 11.413982, 19.632772], [0.63726, 10.897225, 15.079763], [-2.013471, 10.025242, 15.983436], [0.070107, 8.779389, 13.442012], [2.312412, 9.519475, 13.419767], [3.83861, 10.022876, 17.987606], [4.401054, 12.127616, 19.650334], [6.490554, 10.901286, 17.066505], [7.455092, 13.161771, 19.63308], [5.936928, 12.648657, 15.059173], [3.291766, 11.773277, 15.983505], [5.380759, 10.546155, 13.384066], [7.628395, 11.262253, 13.404928], [-0.356763, 4.776509, 17.9877], [0.205006, 6.880981, 19.650273], [2.299385, 5.653064, 17.076685], [3.261936, 7.916757, 19.633317], [1.757413, 7.402843, 15.07346], [-0.904476, 6.527483, 15.984805], [1.172302, 5.293672, 13.436631], [3.421812, 6.012062, 13.398291], [4.945324, 6.526231, 17.987168], [5.508262, 8.630343, 19.650366], [7.598993, 7.404731, 17.068655], [8.562221, 9.664599, 19.633239], [7.053879, 9.156635, 15.06082], [4.400263, 8.27764, 15.981359], [6.487029, 7.058776, 13.403336], [8.739103, 7.765051, 13.401488], [0.750635, 1.279929, 17.98715], [1.312013, 3.38351, 19.650751], [3.40192, 2.158388, 17.076287], [4.368913, 4.419666, 19.633245], [2.857377, 3.90506, 15.068549], [0.202298, 3.029483, 15.982613], [2.298788, 1.803936, 13.389075], [4.548977, 2.51709, 13.441246], [6.052656, 3.029852, 17.987302], [6.615229, 5.133306, 19.650498], [8.706486, 3.906191, 17.0693], [9.669668, 6.16725, 19.633324], [8.165475, 5.660362, 15.063716], [5.505922, 4.781451, 15.982432], [7.58472, 3.567964, 13.410612], [9.845377, 4.255473, 13.408971], [-2.571086, 11.772062, 17.987762], [-2.009716, 13.875054, 19.651404], [0.07842, 12.649471, 17.079416], [5.476, 0.922467, 19.632725], [3.951726, 0.405621, 15.073655], [-3.12076, 13.521155, 15.981177], [-1.012499, 12.283788, 13.387634], [1.229516, 13.01891, 13.469955], [2.731661, 13.520815, 17.987569], [7.722323, 1.636179, 19.650276], [9.812678, 0.408151, 17.067381], [10.776683, 2.670036, 19.633137], [9.261844, 2.158293, 15.061839], [6.611917, 1.283172, 15.984572], [8.693048, 0.060623, 13.391959], [10.948315, 0.759131, 13.411766]]}}, "notes_on_the_results": {"warnings": ["Whatever its alignment is said to be, the junction has next to no gap, by HSE06's or r²SCAN's edges or at the k-points of the strained stack. Electrons can then cross between the sheets, which the stack's coarse k-mesh counts badly, so the dipole, the barriers and the type of alignment are unreliable."]}, "run_times": ["r²SCAN+rVV10 relaxation of a free sheet in VASP, on 8×8 k-points (3 atoms): 242 s on 16 vCPUs (AMD EPYC).", "r²SCAN and HSE06 bands of a free sheet in VASP, on 12×12 k-points (3 atoms): 158 s on 16 vCPUs (Intel Xeon).", "r²SCAN bands of a free sheet with spin–orbit coupling in VASP, on 24×24 k-points (3 atoms): 163 s on 16 vCPUs (Intel Xeon).", "r²SCAN+rVV10 relaxation of a free sheet in VASP, on 9×6 k-points (8 atoms): 1,345 s on 16 vCPUs (Intel Xeon).", "r²SCAN and HSE06 bands of a free sheet in VASP, on 12×10 k-points (8 atoms): 1,225 s on 60 vCPUs (Intel Xeon).", "r²SCAN bands of a free sheet with spin–orbit coupling in VASP, on 12×10 k-points (8 atoms): 183 s on 60 vCPUs (Intel Xeon).", "r²SCAN+rVV10 search for the stack's spacing in VASP, on 2×2 k-points (100 atoms): 2,705 s on 60 vCPUs (Intel Xeon).", "r²SCAN+rVV10 relaxation of the stack in VASP, on 2×2 k-points (100 atoms): 3,375 s on 60 vCPUs (AMD EPYC).", "r²SCAN+rVV10 energy and dipole of the stack in VASP, on 2×2 k-points (100 atoms): 1,205 s on 60 vCPUs (AMD EPYC).", "r²SCAN+rVV10 energy and dipole of the stack's lower sheet in VASP, on 2×2 k-points (36 atoms): 479 s on 60 vCPUs (AMD EPYC).", "r²SCAN+rVV10 energy and dipole of the stack's upper sheet in VASP, on 2×2 k-points (64 atoms): 629 s on 60 vCPUs (Intel Xeon)."]}